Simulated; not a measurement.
{"material": "Sn(100) on ZnGa₂O₄(001) (spinel structure)", "family": "metal films on oxides and halides", "design": {"metal": "Sn(100)", "substrate": "ZnGa2O4(001)"}, "interface": "Sn(100) on ZnGa₂O₄(001) (spinel structure)", "metal_structure": "β-tin", "model": "A clean film on a clean face, at 0 K. It is strained to a common cell with at least six of its atoms to a layer, and never to a smaller one or a multiple of that, even where the two lattices match, so it usually meets the face at many different sites. The work of adhesion is the work to part them, or twice the metal's surface energy if that is less. The contact angle follows from it by the Young–Dupré equation.", "method": "r²SCAN+rVV10 with PAW at 450 eV, in the DFT code. The learned potential PET-MAD searched for the face's reconstruction and the film's placing, and DFT relaxed the lowest that it found, with the ceramic's lower half held and the film's outer layers rigid. There is no dipole correction. Each material's crystal and surface energy, and an insulator's band edges, were calculated once beforehand, and aren't among this design's timed runs.", "check_against_measurements": {"summary": "The work of adhesion was compared with published wetting, mostly read at second hand (Harding 1970, Ogino 1973, Li 1992, Gladkikh 2015, and others). Nearly all is of liquid drops, whose works were divided by 0.78, the median ratio of the liquids' measured tensions to the calculated surface energies. On 46 pairs, changes were 0.73 J/m² off, against 0.84 for predicting none, but changes of substrate alone were no better than predicting none, and Fe, Co and Ni on silica came out about 1 J/m² too low. So the least change is supported only for a change of metal. A single contact angle, fitted to all pairs, does better, at 0.60. Pairs that reacted in the laboratory were left out, though some are allowed here, such as Ti on MgO. The angle was not scored, and the height and the barrier are unchecked. Three pairs that were found later, on Y₂O₃ and BaTiO₃, were missed by 0.4 to 0.6 J/m², and leave those figures nearly as they are. Only 16 of the listed crystals were compared, so the rest are unchecked, as are films of Sb, Bi and compounds.", "properties": {"work of adhesion": {"bar": "missed, with an error in a change of 0.73 J/m² where at most 0.45 was allowed, and 73% of signs right where 80% were needed", "least_change_taken_as_resolved": "0.8 J/m²"}}, "failed": {"a work of adhesion's change between two substrates": "an error in a change of 0.68 J/m², against a bar of 0.45 and 0.60 for predicting no change"}}, "known_limit": "The work to part is the strained film's, while the metal's surface energy is the unstrained one. The contact angle, the cap on the work of adhesion and any interface energy therefore mix the two, and may be biased where the strain changes the film's area by over 5%, as it does in this cell. The size of that bias wasn't calculated.", "warnings": ["This face is polar, so half of its outermost plane was moved to the slab's other side. A real one may be compensated otherwise.", "A barrier below about 1 eV may be no barrier at all, since r²SCAN's Fermi level stops near its own conduction edge, which lies up to 0.8 eV below HSE06's."], "caution": "Some of these results are doubtful; see the notes after them.", "work_of_adhesion_J_per_m2": 0.73, "work_to_part_J_per_m2": 0.73, "work_to_part_before_sides_relax_J_per_m2": 1.34, "work_to_part_by_PET_MAD_J_per_m2": 0.54, "given_back_as_sides_relax_J_per_m2": {"film": 0.28, "ceramic": 0.33}, "contact_angle_degrees": 77, "metal_surface_energy_J_per_m2": 0.59, "ceramic_surface_energy_mean_of_both_faces_J_per_m2": 1.59, "first_layer_above_highest_ceramic_atom_angstrom": 2.08, "first_layer_to_nearest_ceramic_atom": {"Sn–Zn": {"least_angstrom": 2.53, "mean_angstrom": 3.8, "film_atoms": 8, "film_atoms_near_the_least": 1, "near_means_within_angstrom": 0.35}, "Sn–O": {"least_angstrom": 2.42, "mean_angstrom": 3.18, "film_atoms": 8, "film_atoms_near_the_least": 3, "near_means_within_angstrom": 0.35}, "Sn–Ga": {"least_angstrom": 3.68, "mean_angstrom": 3.9, "film_atoms": 8, "film_atoms_near_the_least": 7, "near_means_within_angstrom": 0.35}}, "in_the_top_angstrom_of_a_cell_of_the_bare_face": "1 Zn, 8 O and 4 Ga", "area_angstrom2": 69.0, "film_principal_strains": [0.0011, -0.0692], "angle_as_laid_between_film_shortest_in_plane_bond_and_face_shortest_repeat_degrees": 31.0, "k_mesh": [3, 3, 1], "electron_barrier_with_HSE06_edges_eV": 0.37, "ceramic_HSE06_gap_on_its_mesh_eV": 4.47, "barrier_range_over_the_middle_atoms_eV": 0.66, "barrier_definition": "The bulk's HSE06 conduction edge, lined up on the electrostatic potential at the slab's middle atoms, less the slab's r²SCAN+rVV10 Fermi level. The range is the span of those atoms' line-ups. That span is between single sites of a thin, relaxed slab, and isn't the mean's error. In 173 test designs the innermost atoms alone moved the mean by at most about 0.25 eV.", "bulk_HSE06_and_r2SCAN_edges_seconds_on_16_CPUs": 36, "structure_relaxed_by_PET_MAD": {"cell_angstrom": [[5.874, 5.874, 0.0], [-5.874, 5.874, 0.0], [0.0, 0.0, 29.839]], "elements": ["Zn", "O", "O", "O", "O", "Ga", "Ga", "Ga", "Ga", "O", "O", "O", "O", "Zn", "Zn", "O", "O", "O", "O", "Ga", "Ga", "Ga", "Ga", "O", "O", "O", "O", "Zn", "Zn", "O", "O", "O", "O", "Ga", "Ga", "Ga", "Ga", "O", "O", "O", "O", "Zn", "Zn", "O", "O", "O", "O", "Ga", "Ga", "Ga", "Ga", "O", "O", "O", "O", "Zn", "Sn", "Sn", "Sn", "Sn", "Sn", "Sn", "Sn", "Sn", "Sn", "Sn", "Sn", "Sn", "Sn", "Sn", "Sn", "Sn", "Sn", "Sn", "Sn", "Sn", "Sn", "Sn", "Sn", "Sn", "Sn", "Sn", "Sn", "Sn", "Sn", "Sn", "Sn", "Sn"], "positions_angstrom": [[2.903, 7.26, 5.5], [-0.075, 11.529, 5.812], [0.06, 5.662, 5.837], [0.049, 8.982, 5.816], [-0.064, 3.116, 5.792], [-1.425, 10.181, 5.978], [-1.386, 4.456, 6.042], [1.412, 4.307, 5.982], [1.374, 10.328, 6.044], [2.925, 5.505, 5.52], [-2.939, 5.584, 6.001], [2.936, 3.104, 6.032], [-2.947, 3.091, 5.965], [-0.017, 7.323, 6.826], [-0.024, 1.449, 6.78], [1.624, 4.416, 7.949], [-4.261, 4.379, 7.982], [4.241, 4.427, 7.955], [-1.622, 4.367, 7.987], [-2.932, 8.774, 7.93], [2.927, 8.798, 8.084], [-2.933, 5.865, 7.937], [2.926, 5.813, 8.22], [-1.61, 7.318, 8.068], [4.234, 7.297, 8.084], [-4.289, 7.318, 7.998], [1.628, 7.296, 8.074], [-0.0, 10.279, 9.057], [-0.0, 4.405, 9.057], [-2.96, 8.674, 9.988], [2.941, 8.652, 10.079], [-2.96, 5.996, 9.997], [2.943, 6.007, 10.142], [1.47, 1.458, 9.974], [1.456, 7.346, 10.142], [-1.496, 7.331, 10.034], [4.396, 7.346, 10.094], [-0.024, 8.668, 10.161], [-0.023, 2.777, 10.189], [-0.014, 6.006, 10.167], [-0.034, 0.151, 10.193], [2.923, 4.344, 11.239], [-2.952, 4.422, 11.202], [-1.349, 7.337, 12.08], [-1.196, 1.464, 12.276], [1.357, 1.462, 12.084], [1.234, 7.339, 12.141], [0.034, 5.847, 12.095], [5.931, 5.817, 12.106], [0.031, 8.826, 12.093], [0.057, 2.98, 12.107], [1.276, 4.39, 12.322], [1.28, 10.279, 12.303], [-1.303, 10.238, 12.428], [-1.308, 4.433, 12.413], [-2.958, 7.323, 13.176], [1.13, 4.375, 15.545], [-1.775, 4.424, 14.702], [-1.77, 10.25, 14.719], [1.137, 10.307, 15.548], [1.149, 7.341, 15.535], [-1.881, 7.338, 15.545], [3.9, 7.337, 14.378], [-5.115, 7.341, 15.581], [2.805, 7.335, 18.07], [-0.089, 7.342, 18.596], [-0.178, 1.47, 18.46], [-3.06, 7.336, 18.308], [2.364, 4.41, 18.433], [-0.596, 4.418, 18.224], [-0.596, 10.267, 18.233], [2.365, 10.261, 18.432], [1.582, 4.405, 21.405], [-1.355, 4.405, 21.405], [-1.355, 10.279, 21.405], [1.582, 10.279, 21.405], [0.848, 7.342, 21.405], [-2.089, 7.342, 21.405], [3.785, 7.342, 21.405], [-5.026, 7.342, 21.405], [3.05, 7.342, 24.339], [0.114, 7.342, 24.339], [0.114, 1.468, 24.339], [-2.823, 7.342, 24.339], [2.316, 4.405, 24.339], [-0.621, 4.405, 24.339], [-0.621, 10.279, 24.339], [2.316, 10.279, 24.339]]}, "structure_relaxed_by_DFT": {"cell_angstrom": [[5.874, 5.874, 0.0], [-5.874, 5.874, 0.0], [0.0, 0.0, 29.839]], "elements": ["Zn", "O", "O", "O", "O", "Ga", "Ga", "Ga", "Ga", "O", "O", "O", "O", "Zn", "Zn", "O", "O", "O", "O", "Ga", "Ga", "Ga", "Ga", "O", "O", "O", "O", "Zn", "Zn", "O", "O", "O", "O", "Ga", "Ga", "Ga", "Ga", "O", "O", "O", "O", "Zn", "Zn", "O", "O", "O", "O", "Ga", "Ga", "Ga", "Ga", "O", "O", "O", "O", "Zn", "Sn", "Sn", "Sn", "Sn", "Sn", "Sn", "Sn", "Sn", "Sn", "Sn", "Sn", "Sn", "Sn", "Sn", "Sn", "Sn", "Sn", "Sn", "Sn", "Sn", "Sn", "Sn", "Sn", "Sn", "Sn", "Sn", "Sn", "Sn", "Sn", "Sn", "Sn", "Sn"], "positions_angstrom": [[2.903, 7.26, 5.5], [-0.075, 11.529, 5.812], [0.06, 5.662, 5.837], [0.049, 8.982, 5.816], [-0.064, 3.116, 5.792], [-1.425, 10.181, 5.978], [-1.386, 4.456, 6.042], [1.412, 4.307, 5.982], [1.374, 10.328, 6.044], [2.925, 5.505, 5.52], [-2.939, 5.584, 6.001], [2.936, 3.104, 6.032], [-2.947, 3.091, 5.965], [-0.017, 7.323, 6.826], [-0.024, 1.449, 6.78], [1.624, 4.416, 7.949], [-4.261, 4.379, 7.982], [4.241, 4.427, 7.955], [-1.622, 4.367, 7.987], [-2.932, 8.774, 7.93], [2.927, 8.798, 8.084], [-2.933, 5.865, 7.937], [2.926, 5.813, 8.22], [-1.61, 7.318, 8.068], [4.234, 7.297, 8.084], [-4.289, 7.318, 7.998], [1.628, 7.296, 8.074], [0.0, 10.279, 9.057], [0.0, 4.405, 9.057], [-2.96, 8.668, 9.973], [2.921, 8.658, 10.05], [-2.96, 6.001, 9.978], [2.922, 6.0, 10.119], [1.452, 1.457, 9.991], [1.45, 7.347, 10.131], [-1.496, 7.331, 10.04], [4.387, 7.346, 10.132], [-0.022, 8.664, 10.152], [-0.023, 2.786, 10.148], [-0.009, 6.011, 10.156], [-0.036, 0.14, 10.153], [2.904, 4.338, 11.241], [-2.976, 4.426, 11.19], [-1.325, 7.33, 12.056], [-1.271, 1.468, 12.134], [1.307, 1.455, 12.045], [1.261, 7.342, 12.121], [0.007, 5.82, 12.094], [5.867, 5.817, 12.09], [-0.001, 8.851, 12.1], [-0.0, 2.976, 12.092], [1.248, 4.378, 12.285], [1.252, 10.288, 12.26], [-1.33, 10.246, 12.38], [-1.336, 4.422, 12.346], [-2.964, 7.263, 13.104], [0.621, 4.387, 15.706], [-2.266, 4.375, 14.634], [-2.258, 10.392, 14.714], [0.674, 10.351, 15.73], [0.284, 7.372, 15.55], [-2.726, 7.42, 15.616], [2.982, 7.367, 13.931], [-5.941, 7.363, 15.603], [2.83, 7.333, 17.322], [0.03, 7.35, 18.623], [-0.26, 1.476, 18.632], [-3.076, 7.336, 18.543], [2.494, 4.517, 18.447], [-0.477, 4.427, 18.495], [-0.479, 10.272, 18.508], [2.495, 10.159, 18.438], [1.808, 4.412, 21.485], [-1.129, 4.412, 21.485], [-1.129, 10.286, 21.485], [1.808, 10.286, 21.485], [1.073, 7.349, 21.485], [-1.863, 7.349, 21.485], [4.01, 7.349, 21.485], [-4.8, 7.349, 21.485], [3.276, 7.349, 24.419], [0.339, 7.349, 24.419], [0.339, 1.475, 24.419], [-2.598, 7.349, 24.419], [2.542, 4.412, 24.419], [-0.395, 4.412, 24.419], [-0.395, 10.286, 24.419], [2.542, 10.286, 24.419]]}, "notes_on_the_results": {"warnings": ["The first layer has been pulled out of shape. For 1 of its 8 Sn, the nearest atom of the film's other layers is 3.96 Å away, against 3.02 Å as it was laid. Parting the film just behind that layer wasn't calculated.", "The ceramic's top, from which the height is taken, is at its highest Zn, and 0.49 Å above the bare face's. Of the atoms in its outer 1 Å, 1 of 1 Zn has risen by 0.49 Å and 1 of 8 O has sunk by 0.55 Å. The rest have kept their heights within 0.1 Å."]}, "run_times": ["search of a film's placings with PET-MAD (88 atoms): 86 s on 16 vCPUs (AMD EPYC).", "r²SCAN+rVV10 relaxation of a slab, 5 runs (32 to 88 atoms): 35 to 510 s each on 16 vCPUs (AMD EPYC, Intel Xeon).", "r²SCAN+rVV10 levels of a slab (88 atoms): 58 s on 16 vCPUs (AMD EPYC)."]}